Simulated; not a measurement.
{"property": "cleavage", "host": "Rh2Si", "host_structure": "Co2Si-type", "plane": "(1 0 0)", "series": ["The cleavage of Co2Si-type Rh2Si", "The cleavage of Co2Si-type crystals on (1 0 0)"], "definition": "The work of separation is the energy to part the crystal at a cut, per unit area, and so is the sum of the two new faces' energies. The rigid one moves the two sides apart with no atom relaxed, and the traction is its slope with the opening. The cut is the one with the lowest relaxed work that was found in the plane's own cell, and the lowest work also counts any wider cell that was searched. Griffith's toughness is the stress intensity at which a sharp mode-I crack on this plane releases the lowest work, by anisotropic elasticity in plane strain. It is given as a range over the directions of the crack's front. It leaves out lattice trapping and plastic flow, so a ductile metal's real toughness is far higher. The z axis is the plane's normal, so a slab's upper face is (1 0 0).", "method": "r²SCAN in VASP 6.6.1 (a patched build), on 36 atoms that are 16.4 Å thick, in a cell of 3.92 × 7.36 Å, with about 12.5 Å of vacuum once they're apart. The learned potential PET-MAD ranked 21 cuts of the plane's own cell, and searched the lowest for other forms, in 158 relaxations from shakes and bursts of heat. No wider cell was searched. r²SCAN then relaxed the starts that are listed, and every value and structure here is DFT's. No atom was added or removed, and a reconstruction of a longer period would be missed. Proposed forms in which a layer peels off were left out, since in a metastable crystal they begin another phase. So were clean faces on which the search's heat or hard shakes had put an atom on another element's site, or sunk one metal below another, which takes diffusion. The slab's middle, with 10 of its atoms, was held as in the crystal. The rest was relaxed on 18 k-points, and the energy is on 50 k-points, with Methfessel–Paxton smearing of 0.2 eV and, where its faces differ, a dipole correction. A relaxation had that only if the slab has a gap and its two vacuum levels differ by over 1 eV. The closed cell has the same points in the plane, and its cut was opened by lengthening its third vector, with fewer points along that as it opens, which can move the curve's tail by up to 3% of the work. All values are from plane waves to 600 eV and the PAW datasets Rh_sv_GW and Si. Stresses were corrected for the basis's Pulay stress. Moments, parallel on each face, were tried on any d elements among the atoms that lose bonds. A magnetic state is given if it's over 4 meV lower, so where moments are just setting in, a traction can be too high by a few per cent of the peak. PBEsol, RPBE and r²SCAN+rVV10 repeated the key energies, and the traction at r²SCAN's peak, as single points on its structures, strained to their own lattices, but for r²SCAN+rVV10, which is on r²SCAN's. The other functionals had the starting moments of r²SCAN's magnetic states, and tried no others. Bader's charges are from critic2. Neighbours are listed out to 2.92 Å, or to 1.22 times the nearest one's distance if that is more, and gaps are those on the k-mesh. There is no spin–orbit coupling, zero-point motion or temperature.", "known_errors": "The main method missed its check against published measurements, most of them taken from abstracts or at second hand: Griffith's toughness was off by 64% (1.3 MPa√m) at the median of 12 measured planes of metallic crystals, and too low in 9, as plastic flow adds to the real one, and the order was right in 60% of the pairs whose measurements differ by over 30%. The plane of lowest toughness was one that is seen to cleave most readily in 36 of 47 crystals. In a sample of planes, a finer k-mesh or a thicker slab moved the work by under 1%, but by 3% where a face reconstructs deeply. Single points in a second code, our DFT code, on the same structures gave most works within 2%, and all within about 4%. With dispersion a slab still attracts its images: twice the vacuum raised such functionals' works by up to 0.013 J/m², which is 3% of a layered crystal's. A harder search of the wider cells was then added wherever a wider form competes, except in metallic elements, but such a plane may have a still lower one. The traction is that of the cut of the lowest rigid work, and on the learned potential another cut's peak is over 10% lower in 4% of planes.", "rigid_work_of_separation_J_per_m2": {"r2SCAN": 5.01, "PBEsol": 5.39, "RPBE": 4.13, "r2SCAN+rVV10": 5.73}, "relaxed_work_of_separation_J_per_m2": {"r2SCAN": 4.53, "PBEsol": 4.94, "RPBE": 3.73, "r2SCAN+rVV10": 5.23}, "agreement_on_the_lowest_work": "The methods span 1.5 J/m², or 33% of their mean size.", "peak_traction_GPa": {"r2SCAN": 29.9, "PBEsol": 32.8, "RPBE": 26.4, "r2SCAN+rVV10": 31.8}, "agreement_on_the_traction": "The methods span 6.4 GPa, or 21% of their mean size.", "opening_at_the_peak_r2SCAN_ang": 0.6, "Griffith_toughness_r2SCAN_MPa_sqrt_m": [0.88, 1.02], "stiffness_along_the_normal_r2SCAN_GPa": 244, "cut": {"bonds_broken_in_the_cell": "2 Rh–Si of 2.39 Å, 1 Rh–Si of 2.47 Å, 2 Rh–Si of 2.48 Å, 2 Rh–Rh of 2.77 Å, 3 Rh–Rh of 2.80 Å, 2 Rh–Si of 2.80 Å, 2 Rh–Rh of 2.81 Å, 3 Rh–Rh of 2.85 Å", "outermost_atoms": "1 Rh on both faces", "gap_between_its_atomic_planes_ang": 0.72, "bonds_broken_per_nm2": 58.9, "rigid_work_per_broken_bond_r2SCAN_eV": 0.53}, "perfect_crystal_r2SCAN": {"space_group": "Pnma (62)", "conventional_cell_to_which_the_indices_refer": {"a_ang": 5.464, "b_ang": 3.922, "c_ang": 7.359}, "atoms": [{"element": "Rh", "neighbours_ang": "1 Si at 2.390, 1 Si at 2.408, 2 Si at 2.438, 2 Rh at 2.768, 5 Rh at 2.806, 1 Rh at 2.846", "bader_charge_e": -0.66}, {"element": "Si", "neighbours_ang": "1 Rh at 2.390, 1 Rh at 2.408, 2 Rh at 2.438, 3 Rh at 2.477, 2 Rh at 2.797", "bader_charge_e": 1.05}, {"element": "Rh", "neighbours_ang": "3 Si at 2.477, 2 Rh at 2.768, 2 Si at 2.797, 3 Rh at 2.802, 3 Rh at 2.846", "bader_charge_e": -0.39}]}, "rigid_opening_r2SCAN": {"columns": ["opening_ang", "energy_J_per_m2", "traction_GPa"], "rows": ["0 | 0.0 | -0.01", "0.15 | 0.138 | 16.7", "0.3 | 0.461 | 25.3", "0.45 | 0.874 | 29.1", "0.6 | 1.318 | 29.9", "0.8 | 1.905 | 28.5", "1.05 | 2.576 | 25.0", "1.4 | 3.348 | 19.0", "1.9 | 4.102 | 11.4", "2.6 | 4.653 | 4.84", "3.6 | 4.922 | 1.25", "apart | 5.01 | –"]}, "starts_on_the_coarser_mesh_r2SCAN": [{"start": "the rigid cut", "cut": {"bonds_broken_in_the_cell": "2 Rh–Si of 2.39 Å, 4 Rh–Si of 2.48 Å, 6 Rh–Rh of 2.80 Å, 2 Rh–Rh of 2.81 Å, 2 Rh–Rh of 2.85 Å", "outermost_atoms": "1 Rh on both faces", "gap_between_its_atomic_planes_ang": 0.29}, "work_J_per_m2": 4.65}, {"start": "the rigid cut", "work_J_per_m2": 4.53, "ended": "as the one given"}, {"start": "the rigid cut", "cut": {"bonds_broken_in_the_cell": "2 Rh–Si of 2.39 Å, 2 Rh–Si of 2.47 Å, 4 Rh–Rh of 2.77 Å, 4 Rh–Si of 2.80 Å, 2 Rh–Rh of 2.81 Å, 4 Rh–Rh of 2.85 Å", "outermost_atoms": "1 Rh on both faces", "shape": "the sides interlock by 0.29 Å"}, "work_J_per_m2": 4.93}, {"start": "a shake of the best", "work_J_per_m2": 4.53}], "relaxed_slab_r2SCAN": {"work_function_eV": {"upper_face": 4.27, "lower_face": 4.66}, "outermost_atoms_of_the_upper_face": [{"element": "Rh", "depth_ang": 0.0, "moved_outwards_ang": -0.28, "moved_sideways_ang": 0.12, "neighbours_ang": "2 Si at 2.372, 1 Rh at 2.640, 2 Rh at 2.738, 1 Rh at 2.753", "bader_charge_e": -0.43}, {"element": "Rh", "depth_ang": 0.13, "moved_outwards_ang": -0.12, "moved_sideways_ang": 0.13, "neighbours_ang": "1 Si at 2.389, 2 Si at 2.449, 1 Rh at 2.718, 2 Rh at 2.749, 1 Rh at 2.784", "bader_charge_e": -0.45}, {"element": "Si", "depth_ang": 0.89, "moved_outwards_ang": 0.48, "moved_sideways_ang": 0.07, "neighbours_ang": "2 Rh at 2.402, 1 Rh at 2.429, 2 Rh at 2.449, 2 Rh at 2.793, 1 Rh at 2.866", "bader_charge_e": 0.88}, {"element": "Si", "depth_ang": 0.98, "moved_outwards_ang": 0.1, "moved_sideways_ang": 0.12, "neighbours_ang": "2 Rh at 2.372, 1 Rh at 2.389, 2 Rh at 2.433, 1 Rh at 2.458, 1 Rh at 2.502", "bader_charge_e": 1.06}, {"element": "Rh", "depth_ang": 1.05, "moved_outwards_ang": -0.32, "moved_sideways_ang": 0.01, "neighbours_ang": "2 Si at 2.402, 1 Si at 2.502, 3 Rh at 2.657, 1 Si at 2.728, 2 Rh at 2.738, 1 Rh at 2.784", "bader_charge_e": -0.57}], "outermost_atoms_of_the_lower_face": [{"element": "Rh", "depth_ang": 0.0, "moved_outwards_ang": -0.04, "moved_sideways_ang": 0.09, "neighbours_ang": "1 Si at 2.319, 2 Si at 2.402, 1 Rh at 2.739, 2 Rh at 2.784", "bader_charge_e": -0.63}, {"element": "Si", "depth_ang": 0.51, "moved_outwards_ang": -0.19, "moved_sideways_ang": 0.21, "neighbours_ang": "2 Rh at 2.319, 2 Rh at 2.473, 2 Rh at 2.580", "bader_charge_e": 0.89}, {"element": "Si", "depth_ang": 0.74, "moved_outwards_ang": -0.14, "moved_sideways_ang": 0.04, "neighbours_ang": "3 Rh at 2.404, 2 Rh at 2.424, 1 Rh at 2.488", "bader_charge_e": 0.92}, {"element": "Rh", "depth_ang": 0.94, "moved_outwards_ang": 0.03, "moved_sideways_ang": 0.06, "neighbours_ang": "1 Si at 2.395, 2 Si at 2.473, 1 Si at 2.488, 1 Rh at 2.756, 2 Rh at 2.813, 2 Rh at 2.865", "bader_charge_e": -0.57}, {"element": "Rh", "depth_ang": 1.67, "moved_outwards_ang": 0.01, "moved_sideways_ang": 0.03, "neighbours_ang": "1 Si at 2.410, 2 Si at 2.505, 2 Si at 2.580, 1 Rh at 2.756, 2 Rh at 2.784, 2 Rh at 2.810, 1 Rh at 2.823, 1 Rh at 2.860", "bader_charge_e": -0.48}], "structure": {"cell_ang": [[3.922, 0.0, 0.0], [0.0, 7.359, 0.0], [0.0, 0.0, 28.2]], "atoms_ang": ["Rh -0.980 -3.258 6.287", "Si -0.980 -0.996 6.800", "Si -2.941 -4.429 7.031", "Rh -2.941 -6.909 7.224", "Rh -2.941 -2.206 7.961", "Rh -0.980 -5.171 8.247", "Rh -0.980 -0.527 9.071", "Si -0.980 -2.927 9.343", "Si -2.941 -6.573 9.595", "Rh -2.941 -4.204 9.956", "Rh -2.941 -1.452 10.719", "Rh -0.980 -5.914 11.006", "Rh -0.980 -3.172 11.724", "Si -0.980 -0.784 12.072", "Si -2.941 -4.464 12.358", "Rh -2.941 -6.845 12.715", "Rh -2.941 -2.239 13.435", "Rh -0.980 -5.120 13.727", "Rh -0.980 -0.514 14.447", "Si -0.980 -2.895 14.804", "Si -2.941 -6.575 15.090", "Rh -2.941 -4.193 15.447", "Rh -2.941 -1.440 16.167", "Rh -0.980 -5.935 16.445", "Rh -0.980 -3.162 17.169", "Si -0.980 -0.798 17.523", "Si -2.941 -4.403 17.873", "Rh -2.941 -6.843 18.202", "Rh -2.941 -2.177 18.863", "Rh -0.980 -5.154 19.080", "Rh -0.980 -0.553 19.877", "Si -0.980 -2.821 20.746", "Si -2.941 -6.700 20.656", "Rh -2.941 -4.199 20.593", "Rh -2.941 -1.571 21.513", "Rh -0.980 -5.798 21.641"]}}, "run_times": ["r²SCAN relaxation of the crystal, in VASP (12 atoms): 3,504 s on 32 vCPUs (AMD EPYC).", "a search of cuts and their faces on the learned potential PET-MAD (36 atoms): 416 s on 16 vCPUs (AMD EPYC).", "r²SCAN relaxation of a slab, in VASP, 3 runs (36 atoms): 2,116 to 5,397 s each on 32 vCPUs (AMD EPYC, Intel Xeon).", "r²SCAN trial of moments, in VASP (36 atoms): 2,258 s on 32 vCPUs (AMD EPYC).", "r²SCAN relaxation of a slab, from a shake, in VASP (36 atoms): 4,044 s on 32 vCPUs (AMD EPYC).", "r²SCAN single point of a slab, in VASP, 5 runs (36 atoms): 534 to 5,128 s each on 32 vCPUs (AMD EPYC).", "r²SCAN single point of the closed cell, in VASP (36 atoms): 1,554 s on 32 vCPUs (AMD EPYC).", "r²SCAN single point of a partly opened cut, in VASP, 10 runs (36 atoms): 863 to 2,456 s each on 32 vCPUs (AMD EPYC).", "PBEsol relaxation of the crystal, in VASP (12 atoms): 692 s on 32 vCPUs (AMD EPYC).", "PBEsol single point of the closed cell, in VASP (36 atoms): 822 s on 32 vCPUs (AMD EPYC).", "PBEsol single point of a slab, in VASP, 2 runs (36 atoms): 2,257 to 4,261 s each on 32 vCPUs (AMD EPYC).", "PBEsol single point of a partly opened cut, in VASP (36 atoms): 841 s on 32 vCPUs (Intel Xeon).", "RPBE relaxation of the crystal, in VASP (12 atoms): 520 s on 32 vCPUs (Intel Xeon).", "RPBE single point of the closed cell, in VASP (36 atoms): 714 s on 32 vCPUs (AMD EPYC).", "RPBE single point of a slab, in VASP, 2 runs (36 atoms): 2,390 to 2,605 s each on 32 vCPUs (AMD EPYC).", "RPBE single point of a partly opened cut, in VASP (36 atoms): 1,137 s on 32 vCPUs (AMD EPYC).", "r²SCAN+rVV10 single point of the closed cell, in VASP (36 atoms): 980 s on 32 vCPUs (Intel Xeon).", "r²SCAN+rVV10 single point of a slab, in VASP, 2 runs (36 atoms): 1,900 to 2,722 s each on 32 vCPUs (AMD EPYC).", "r²SCAN+rVV10 single point of a partly opened cut, in VASP (36 atoms): 2,001 s on 32 vCPUs (AMD EPYC).", "r²SCAN phonons and stiffness of the unstrained crystal, in VASP (24 atoms): 9,177 s on 32 vCPUs (AMD EPYC)."]}